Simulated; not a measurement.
{"formula": "La3Ag2Ga", "space_group": "P4/mmm", "property": "barrier to an atom's migration", "of": {"atom": "La", "mechanism": "interstitial", "path": "the easiest"}, "method": {"name": "a search for hops in the learned potential PET-OMat, which gave no path to be calculated in r²SCAN", "program": "UPET 0.3.1 and ASE 3.30", "known_error": "For self-interstitials in our tests, plain r²SCAN was within 0.06 eV of the measured barrier in four pure metals, and 0.8 eV above it in platinum."}, "notes": ["The search ran in the learned potential PET-OMat, in a supercell of 54 atoms that repeats every 11.4 Å, with the crystal's lattice held. The interstitial and its saddles were then relaxed again in a cell of 216 atoms (19.8 Å), whose energies are given.", "Within one search, any second potential only recalculates the energies, with no atom moved, and its figures aren't given here."], "caution": "The crystal's structure or ground state is in some doubt; see the notes after the results.", "values": {"barrier_eV": null}, "structure": {"cell": {"a": 3.793, "c": 11.445}, "sites": [["La", "1a", 0, 0, 0], ["La", "2g", 0, 0, 0.3391], ["Ag", "2h", 0.5, 0.5, 0.1659], ["Ga", "1d", 0.5, 0.5, 0.5]], "relaxed_in": "r²SCAN", "starting_structure": "a calculated one from the Alexandria database"}, "ground_state": {"method": "r²SCAN", "program": "dft", "energy_above_hull_meV_per_atom": 20, "magnetic_order": "ferromagnetic", "kind_of_order_is_decided_in_this_method": false}, "notes_on_the_results": {"notes": ["No barrier is given, since in the learned potential PET-OMat the extra La takes a site of Ga and pushes that atom out, which would then move on in its place.", "The interstitial can rest in several forms. Form A is at (0.43, 0.43, 0.48), with 4 La at 3.04 to 3.44 Å and 3 Ga at 3.13 to 3.30 Å (2 atoms of Ag and Ga have moved up to 3.3 Å). Form B, which is 0.33 eV higher, is at (0.36, 0.50, 0.20), with 4 La at 2.99 to 3.46 Å, 4 Ag at 3.16 to 3.61 Å and 1 Ga at 3.35 Å (1 atom of Ag has moved 2.6 Å). Form C, which is 0.37 eV higher, is a pair of La atoms 2.87 Å apart that share one La1 site. Form D, which is 0.48 eV higher, is a pair of La atoms 2.86 Å apart that share one La2 site.", "Energies are counted from the interstitial's lowest form. The interstitial's lowest hops are one from form B to form C, in which 2 atoms move together, by 3.39 and 1.45 Å, with its saddle at 0.47 eV (0.63 in the smaller cell); one from form D to form D, in which 3 atoms move together, by 1.15, 1.15 and 1.12 Å, at 0.53 eV; one from form C to form D, in which 3 atoms move together, by 3.00, 1.43 and 1.15 Å, at 0.56 eV; one from form D to form D, in which the interstitial only turns in place, 2 atoms moving by 1.89 and 1.30 Å, at 0.61 eV in the smaller cell; one from form C to form D, in which 3 atoms move, but not in step, by 3.32, 1.43 and 1.15 Å, at 0.62 eV in the smaller cell. A saddle that is given only for the smaller cell couldn't be followed into the larger. Of 40 candidate hops, 22 were followed to a saddle, and 9 of those proved to be several hops in a row. The search dropped 3 of the 40 beforehand, for lying over about 5 eV halfway or for sliding to another resting place.", "As the potential relaxes them, without DFT, the hops that it followed to a saddle cross the crystal in the ab plane at 0.47 eV, which fails a check and may be far off. That figure doesn't count as a value. As the potential relaxes it, a form of the interstitial has equivalent places 0.7 Å apart, which the search counts as one. No saddle was sought for the step between them, so if the path needs that step, the barrier may be higher. Halfway along, and roughly relaxed by the potential in the smaller cell, one hop whose saddle wasn't reached lies at 0.62 eV. The search broke down there, so that is no result. Every barrier, place, length and energy here, but the perfect crystal's, comes from structures that the learned potential relaxed and DFT didn't.", "The remaining notes are on the crystal's structure and ground state.", "The magnetic order is undecided, since the lowest states are too close to rank with confidence. DFT often gives a metal weak moments that the real one lacks, so this one's may not be real."]}, "run_times": {"this_property": ["The learned potential PET-OMat, relaxations and nudged elastic bands for an interstitial's hops, then single points of the smaller cell in MACE-MPA-0 (55 atoms, at least 22 paths, minima and saddles relaxed again with 217 atoms): 31 min on 16 vCPUs (Intel Xeon)."]}}